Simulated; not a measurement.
{"formula": "NbMn4Fe", "space_group": "F-43m", "property": "a calculation that gave no result", "of": {"calculation": "magnetocrystalline anisotropy", "settings": {"functional": "r2SCAN", "self-consistent": false}}, "method": {"name": "magnetocrystalline anisotropy, for the crystal as relaxed in r²SCAN", "program": "dft"}, "notes": ["The remaining notes are on the crystal's structure and ground state.", "r²SCAN puts the magnetic metals Cr, Fe and Co too low in energy beside many of their compounds, so one that has been made can seem unstable, most of all where that element is among its competing phases.", "r²SCAN can give a metal moments that are too large, or that the real one lacks, and can choose the wrong order."], "caution": "The crystal's structure or ground state is in some doubt; see the notes after the results.", "structure": {"cell": {"a": 6.827}, "sites": [["Nb", "4a", 0, 0, 0], ["Mn", "16e", 0.6233, 0.6233, 0.6233], ["Fe", "4c", 0.25, 0.25, 0.25]], "relaxed_in": "r²SCAN", "starting_structure": "a calculated one from the Alexandria database"}, "ground_state": {"method": "r²SCAN", "program": "dft", "energy_above_hull_meV_per_atom": 161, "magnetic_order": "antiferromagnetic"}, "notes_on_the_results": {"notes": ["The anisotropy is not settled, since the spins' response to spin–orbit coupling comes out unstable. An unstable response may be the method's fault, or the calculated collinear order may be no minimum.", "The remaining notes are on the crystal's structure and ground state.", "In its magnetic order, a distortion strains the crystal by up to 0.6% and shifts atoms by up to 0.04 Å, which is averaged out in the structure that is given."]}, "run_times": {"this_calculation": ["r²SCAN single point with force-theorem magnetic anisotropy, stopped by an error, 3 runs (12 atoms, 256 k-points, spin-polarised): 77 s to 2.3 min each on 16 vCPUs (Intel Xeon), summing to 5.2 min."]}}